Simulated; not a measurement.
{"formula": "Cr(NH3)4ICl2", "space_group": "C2/m", "property": "band gap", "method": {"name": "HSE06, without phonons or spin–orbit coupling, but for the values that name the coupling", "program": "dft", "known_error": "In our tests on 44 magnetic insulators of 3d metals, HSE06 missed the measured gap, mostly an edge of absorption, by 0.7 eV on average, and was usually too wide."}, "notes": ["Whether the gap is direct is judged in the zone of the magnetic cell, which is twice as large as the crystal's primitive cell and folds its bands.", "Excitations within a partly filled d shell can absorb light far below this gap.", "That is with the moments along c, and is only an estimate, since a magnet's band edges may be other states in the two methods.", "The remaining notes are on the crystal's structure and ground state.", "r²SCAN+U+rVV10 can choose the wrong magnetic order, or give one to a crystal that really has none."], "caution": "The crystal's structure or ground state is in some doubt; see the notes after the results.", "structure": {"cell": {"a": 9.803, "b": 8.453, "c": 5.906, "beta": 109.32}, "sites": [["Cr", "2a", 0, 0, 0], ["N", "8j", 0.1281, 0.1725, 0.2208], ["H", "8j", 0.0903, 0.203, 0.3561], ["H", "8j", 0.1369, 0.2751, 0.1359], ["H", "8j", 0.2319, 0.133, 0.2983], ["I", "2d", 0, 0.5, 0.5], ["Cl", "4i", 0.1604, 0, 0.7813]], "relaxed_in": "r²SCAN+U+rVV10 (U = 1 eV on Cr)", "starting_structure": "a calculated one from the Materials Project"}, "values": {"band_gap_eV": 4.11, "gap_type": "indirect", "least_direct_gap_eV": 4.15, "band_gap_with_spin_orbit_eV": 3.9, "sizes_of_the_largest_moments_within_atomic_spheres_μB": {"Cr": 2.56}}, "ground_state": {"method": "r²SCAN+U+rVV10", "program": "dft", "energy_above_hull_meV_per_atom": 0, "band_gap_eV": 3.2, "band_gap_with_spin_orbit_eV": 2.99, "magnetic_order": "antiferromagnetic", "kind_of_order_is_decided_in_this_method": false}, "notes_on_the_results": {"notes": ["The gap with spin–orbit coupling is HSE06's, less the 0.21 eV that the coupling takes from the gap in r²SCAN+U+rVV10 on this structure.", "The remaining notes are on the crystal's structure and ground state.", "The magnetic order is undecided, since the lowest states are too close to rank with confidence.", "The gap depends on the order: in r²SCAN+U+rVV10 and on the same k-points, another state, with a net moment of 3.0 μB per formula unit, has a gap that is 0.11 eV narrower."]}, "run_times": {"this_property": ["HSE06 single point with band energies (40 atoms, 16 k-points, bands at 4 k-points, spin-polarised): 40 s on 16 vCPUs (AMD EPYC)."]}}